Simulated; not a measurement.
{"formula": "BaRhO3", "space_group": "P6_3/mmc", "property": "band gap", "method": {"name": "HSE06, without phonons or spin–orbit coupling", "program": "our DFT code", "known_error": "In our tests HSE06 left no gap in two magnets that are measured to have one of about 1 eV or more."}, "notes": ["The calculation keeps the crystal's symmetry, so it could miss a gap that needs orbitals or charges to order, or atoms to pair.", "Spin–orbit coupling, which is left out, can open a gap in a partly filled 4d or 5d shell.", "The remaining notes are on the crystal's structure and ground state.", "A crystal with this formula and space group has been made, but this one began from another, predicted structure, and needn't have the same arrangement of atoms.", "Without a U, r²SCAN can turn an insulating oxide or halide with moments into a metal.", "r²SCAN can give a metal moments that are too large, or that the real one lacks, and can choose the wrong order."], "caution": "Some of these results are doubtful; see the notes after them.", "values": {"band_gap_eV": 0.0}, "structure": {"cell": {"a": 5.757, "c": 4.983}, "sites": [["Ba", "2c", "1/3", "2/3", 0.25], ["Rh", "2a", 0, 0, 0], ["O", "6h", 0.8426, 0.6852, 0.25]], "relaxed_in": "r²SCAN", "starting_structure": "a calculated one from the Alexandria database"}, "ground_state": {"method": "r²SCAN", "program": "our DFT code", "energy_above_hull_meV_per_atom": 5, "band_gap_eV": 0.0, "magnetic_order": "ferromagnetic", "kind_of_order_is_decided_in_this_method": false}, "repeats": [{"of": "relaxation and ground state", "report": ["VASP relaxed BaRhO₃ again in r²SCAN, from our DFT code's structure and magnetic order, with VASP's own PAW files and energies of the elements. Our DFT code's values are in brackets.", "It has space group P6_3/mmc, with a = 5.759 Å (5.757 Å), c = 4.985 Å (4.983 Å), and no atom shifted by more than 0.001 Å within the cell.", "Formation energy: −1.869 eV per atom (−1.859).", "Volume: 14.32 Å³ per atom (14.30).", "Gap in HSE06: 0.00 eV (0.00).", "Gap in r²SCAN: 0.00 eV (0.00).", "Net moment: 0.50 μB per formula unit (0.50).", "Largest site moment: 0.23 μB (0.23).", "VASP's own search ended in a state without moments. Started from the ground state's state, it keeps moments of up to 0.23 μB. On the ground state's k-mesh the state with moments is the lower, by 1.7 meV per atom. VASP's values are for the state with moments. VASP keeps the moments only when it's started from the ground state's state, which is then the lower. VASP didn't rank that order against other magnetic orders."], "run_times": {"this_calculation": ["The learned potential PET-OMat, finite-difference Hessian to precondition DFT's relaxation, 11 runs: from 7 s (10 atoms) to 13 s (20 atoms) on 4 vCPUs, summing to 1.7 min.", "Our DFT code, HSE06 single point with band energies (10 atoms, 3×3×3 k-mesh, bands at 3 k-points, spin-polarised): 17 s on 16 vCPUs (AMD EPYC)."]}}, {"of": "a hybrid functional", "report": ["VASP repeated HSE06 on the ground state's structure, at the same band edges, and found no gap. Neither spin has a gap at the Fermi level in HSE06.", "Moments in HSE06: Rh 0.34 (0.23 before) μB, with a net moment of 0.67 μB per formula unit. This run's coarser k-mesh can itself move a metal's moments by about 0.05 μB."], "run_times": {"this_calculation": ["Our DFT code, HSE06 single point with band energies (10 atoms, 3×3×3 k-mesh, bands at 3 k-points, spin-polarised): 17 s on 16 vCPUs (AMD EPYC)."]}}], "notes_on_the_results": {"notes": ["Neither spin has a gap at the Fermi level in HSE06.", "The moments change markedly in HSE06: one on Rh is 0.07 μB, against 0.23 μB in r²SCAN.", "HSE06's run for the gap ends with other moments than the ground state's: the net moment per formula unit goes from 0.50 to 0.17 μB.", "The remaining notes are on the crystal's structure and ground state.", "The crystal lies 5 meV per atom above another structure of this formula, one from our own calculations in space group Pnma.", "The magnetic order is undecided, since the lowest states are too close to rank with confidence.", "The Rh ions lie on a symmetry axis and, by a rough count from the net moment, may have their d level partly filled, and no run started from a Jahn–Teller distortion that alternates from ion to ion. So r²SCAN could have missed a gap that needs such a distortion, or an order of the orbitals or charges."]}, "run_times": {"this_property": ["Our DFT code, HSE06 single point with band energies, 2 runs (10 atoms, 150 k-points, bands at 8 k-points, spin-polarised): 48 to 62 s each on 16 vCPUs (AMD EPYC).", "Our DFT code, PBEsol+U single point, 6 runs (10 atoms, 3×3×3 k-mesh, spin-polarised): 6 to 7 s each on 4 vCPUs (AMD EPYC), summing to 41 s.", "Our DFT code, PBEsol+U search for the lowest filling of the orbitals (10 atoms, 3×3×3 k-mesh, spin-polarised, light settings): 19 s on 4 vCPUs (AMD EPYC).", "Together these used 33 vCPU-minutes."]}}